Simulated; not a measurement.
{"formula": "PdSe2", "space_group": "Pbca", "property": "the paramagnet's gap, local moments and mass enhancement, from its d electrons' repulsion", "method": {"name": "DFT+DMFT, starting from the crystal as relaxed in r²SCAN+rVV10", "program": "w2dynamics 1.1.5; Quantum ESPRESSO 7.5; TRIQS 4.0.2", "settings": {"double_counting": "fixed", "bands": "pbesol", "kelvin": 600, "anion_u": true}, "run_in": "PBEsol+DMFT at 600 K with a fixed double counting", "by_quantity": ["band gap: PBEsol+DMFT at 600 K with a fixed double counting, paramagnetic"], "in_general": "Dynamical mean-field theory solves open d shells' density–density repulsion by quantum Monte Carlo, without magnetic order, spin–orbit coupling or correlations between atoms. It starts from DFT, with a fixed U lowering anions' p levels. U is from linear response (±0.5 eV), and J 70% of the atom's. Gaps are mostly within 1 eV of measurement (Fe₂O₃'s is nearly doubled), γ within about threefold. Some Mott insulators stay metallic. This calculation starts from PBEsol's bands. In our tests its gaps on r²SCAN's and PBEsol's bands differed by up to about 0.8 eV, either way. On r²SCAN's its γ was lower in 9 of 10 metals, typically by 15%, and so further below measurement in 8. On r²SCAN's bands over a third of the high-spin oxides of Mn, Fe and Co didn't settle, and so got no values. On PBEsol's, the fluoride MnF₂'s gap is 2 to 4 eV too narrow. Quantum ESPRESSO gives the bands and U. TRIQS gives the orbitals and lattice sums, and w2dynamics the Monte Carlo, which TRIQS repeats. Our own scripts run the loop, fit the self-energy, and derive gaps, masses and γ.", "caveats": ["Hund's coupling, the double counting and the use of a U on anions were chosen here to suit measured gaps, masses and heat capacities, perhaps including this crystal's."]}, "notes": ["DFT+DMFT of the paramagnet at 600 K, by w2dynamics and TRIQS on Quantum ESPRESSO's PBEsol bands without spin. The p levels are lowered by a fixed U, from linear response in other compounds: 3 eV on Se. The d shells have U from linear response and J at 70% of the free atom's: 5.4 and 0.70 eV for Pd. The double counting is fixed at the bands' own d counts, which holds the shells near those, in place of the density's feedback."], "caution": "Some of these results are doubtful; see the notes after them.", "structure": {"cell": {"a": 5.772, "b": 5.898, "c": 7.707}, "sites": [["Pd", "4a", 0, 0, 0], ["Se", "8c", 0.1116, 0.1186, 0.4063]], "relaxed_in": "r²SCAN+rVV10", "starting_structure": "a measured one from the Crystallography Open Database"}, "values": {"paramagnet's_state_by_DMFT_(insulator_semimetal_bad_metal_damped_metal_or_Fermi_liquid)": "semimetal", "paramagnet's_gap_by_DMFT_in_eV": 0, "magnetic_ions'_share_of_the_states_at_the_poorer_edge_of_the_gap_by_DMFT_taken_as_0_if_there_is_no_gap_or_a_wide_band_sets_it_in_%": 0, "mass_enhancement_by_DMFT": null, "electronic_heat_capacity_coefficient_γ_by_DMFT_per_formula_unit_in_mJ/(mol_K²)": null, "paramagnet's_largest_lasting_local_moment_along_one_axis_by_DMFT_in_μB": 0.0, "largest_instantaneous_local_moment_along_one_axis_by_DMFT_in_μB": 0.83}, "notes_on_the_results": {"notes": ["The paramagnet has no gap. Within a few kT of the Fermi level it has 0.07 states per eV per atom, against 0.10 in the bands. That is a semimetal, or a gap too narrow to survive at 600 K, so no mass is given. A gap under 0.2 eV counts as none here.", "Pd's d shell holds 9.20 electrons with its share of the bonds (9.12 in the bands), and that number fluctuates by ±0.65. Electrons in each orbital, lowest level first (x and y lie about along the site's four shortest bonds): dxy 1.94; dyz 1.97; dxz 1.97; dz² 1.95; dx²−y² 1.37.", "Pd's moment is 0.83 μB at any instant, as a root mean square along one axis, and 0.01 μB of that lasts rather than being screened. Independent electrons with these occupations would have 0.77 μB at any instant. Its d states peak at about −2.7 and +0.6 eV from the Fermi level. Peaks that lie over 1 eV away are rough, and may merge. A broad band may give none, though it holds many states. A lasting moment is the square root of the spin's correlation over an imaginary time of ħ/2kT. In a Fermi liquid it shrinks on cooling, and under about 0.15 μB it can't be told from zero."], "on_the_method": {"caveats": ["The paramagnet has no gap. Within a few kT of the Fermi level it has 0.07 states per eV per atom, against 0.10 in the bands. That is a semimetal, or a gap too narrow to survive at 600 K, so no mass is given."]}}, "run_times": {"this_calculation": ["Quantum ESPRESSO, DFPT@PBEsol linear-response Hubbard U with its ground state (12 atoms, 1 perturbed atom, coarse k- and q-meshes): 9.0 min on 16 vCPUs (AMD EPYC)."]}}